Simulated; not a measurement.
{"series": "Crystals of Lu with 1 ligand bound by 2 N, 3 ligands bound by 2 O", "what_changes": "the ligands, or the crystal's form", "about": "These values are gathered from the members' own records, and the series may have further members that aren't given here. A pair of members is compared in the methods that have both. The methods disagree on it if two put it in opposite orders, each by more than any stated margin, and it's otherwise too close to tell if one is within that margin. Signs are counted likewise. A percentage is null where the mean size is within the margin. Agreement between methods doesn't show that they're right.", "quantities": [{"quantity": "the static energy of sublimation, in kJ/mol", "methods_and_checks": ["Plane-wave PAW DFT in VASP 6.6.1, at 520 eV, without spin–orbit coupling. rev-vdW-DF2 relaxed the crystal, with its cell and in its starting symmetry unless a mode at Γ proved clearly unstable, and the free molecule. r²SCAN-D4, r²SCAN+rVV10 and, in all but the dearest crystals, PBE0-D4 are single points on those structures. The compound is taken to stay this crystal and to evaporate whole: melting, other crystal forms, the loss of a ligand and decomposition weren't calculated, so a value doesn't show that it can be sublimed. In a check against measurements, rev-vdW-DF2 met our marks for enthalpies and temperatures, but missed our mark for changes between like compounds. They're mostly halides, carbonyls, cyclopentadienyls and β-diketonates, with no amide or alkoxide. Some vibrations, single points and gases' shapes were redone after its first scores. On 69 measured crystals the enthalpy's mean error was 13% in rev-vdW-DF2, 13% in r²SCAN-D4, 19% in r²SCAN+rVV10 and 11% in PBE0-D4, with biases of +8%, +3%, +17% and +3%. Part of that is the measurements', as two of one compound differ by 13% on average, in the 39 that have several. In rev-vdW-DF2 the change between 92 like pairs was off by 14 kJ/mol (81% of its mean size), with the right sign in 40 of the 53 changes of 10 kJ/mol or more. On 29, the kelvins at which a measured pressure is reached were off by 8%, 12%, 8% and 12%, in that order of methods, and the pressures by a mean 1.0, 1.6, 1.0 and 1.7 powers of ten. For the 16 metal-organics, hypothetical packings included, log10 of the calculated pressure over the measured one averaged +1.2, +1.9, +0.1 and +2.4, and 9 M(acac)3's entropies of sublimation were 12 to 20% too high, which r²SCAN+rVV10's high enthalpies offset. Hypothetical packings were off by 24% in 25 enthalpies and 15% in 6 temperatures, in rev-vdW-DF2. The worst temperature, ZrBr4's, was off by -44%."], "members": [{"member": "Lu(phen)(acac)3 (phen is c1cnc2c(c1)ccc1cccnc12; acac is CC(=O)C=C(C)[O-]) in P2_1/c, hypothetical, packed as its analogue in COD 2015783", "rev-vdW-DF2": 191.7, "r²SCAN-D4": 182.0, "r²SCAN+rVV10": 202.1, "PBE0-D4": 179.8}, {"member": "Lu(bipy)(C6H9O2)3 (bipy is c1ccnc(c1)-c1ccccn1; C6H9O2 is CCC(=O)C=C(C)[O-]) in P2_1/c, hypothetical, packed as its analogue in COD 7029660", "rev-vdW-DF2": 210.5, "r²SCAN-D4": 195.9, "r²SCAN+rVV10": 222.2, "PBE0-D4": 189.3}, {"member": "Lu(C9H15O2)3(bipy) (C9H15O2 is CC(C)C(=O)C=C([O-])C(C)C; bipy is c1ccnc(c1)-c1ccccn1) in P-1, hypothetical, packed as its analogue in COD 7233509", "rev-vdW-DF2": 188.4, "r²SCAN-D4": 168.3, "r²SCAN+rVV10": 197.6, "PBE0-D4": 160.5}, {"member": "Lu(C9H15O2)3(phen) (C9H15O2 is CC(C)C(=O)C=C([O-])C(C)C; phen is c1cnc2c(c1)ccc1cccnc12) in P2_1/c, hypothetical, packed as its analogue in COD 7229401", "rev-vdW-DF2": 197.7, "r²SCAN-D4": 176.4, "r²SCAN+rVV10": 206.3}, {"member": "Lu(thd)3(bipy) (thd is CC(C)(C)C(=O)C=C([O-])C(C)(C)C; bipy is c1ccnc(c1)-c1ccccn1) in P-1, hypothetical, packed as its analogue in COD 1519646", "rev-vdW-DF2": 202.3, "r²SCAN-D4": 176.5, "r²SCAN+rVV10": 210.7, "PBE0-D4": 169.1}, {"member": "Lu(ptac)3(bipy) (ptac is CC(C)(C)C(=O)C=C([O-])C(F)(F)F; bipy is c1ccnc(c1)-c1ccccn1) in P-1, hypothetical, packed as its analogue in COD 7233199", "rev-vdW-DF2": 205.7, "r²SCAN-D4": 188.8, "r²SCAN+rVV10": 223.6, "PBE0-D4": 177.4}, {"member": "Lu(bipy)(hfac)3 (bipy is c1ccnc(c1)-c1ccccn1; hfac is FC(F)(F)C(=O)C=C([O-])C(F)(F)F) in P2_1/c, hypothetical, packed as its analogue in COD 4335317", "rev-vdW-DF2": 160.3, "r²SCAN-D4": 155.1, "r²SCAN+rVV10": 191.0}, {"member": "Lu(C10H10F7O2)3(bipy) (C10H10F7O2 is CC(C)(C)C(=O)C=C([O-])C(F)(F)C(F)(F)C(F)(F)F; bipy is c1ccnc(c1)-c1ccccn1) in P2_1/c, hypothetical, packed as its analogue in COD 7224101", "rev-vdW-DF2": 195.8, "r²SCAN-D4": 177.7, "r²SCAN+rVV10": 222.3, "PBE0-D4": 159.4}, {"member": "Lu(C10H10F7O2)3(phen) (C10H10F7O2 is CC(C)(C)C(=O)C=C([O-])C(F)(F)C(F)(F)C(F)(F)F; phen is c1cnc2c(c1)ccc1cccnc12) in P2_1/c, hypothetical, packed as its analogue in COD 7224102", "rev-vdW-DF2": 196.2, "r²SCAN-D4": 175.4, "r²SCAN+rVV10": 219.4, "PBE0-D4": 161.4}], "agreement": {"margin": 2.0, "all methods": {"on_each_member's_sign": {"agree": 9, "disagree": 0}, "on_each_pair's_order": {"agree": 20, "disagree": 7, "too_close_to_tell": 9}}, "r²SCAN-D4 against rev-vdW-DF2": {"on_each_member's_sign": {"agree": 9, "disagree": 0}, "on_each_pair's_order": {"agree": 26, "disagree": 4, "too_close_to_tell": 6}, "mean_difference": -16.9, "mean_absolute_difference_as_percent_of_the_mean_size": 8.7, "mean_absolute_difference_in_changes_between_members_as_percent_of_their_mean_size": 48.2}, "r²SCAN+rVV10 against rev-vdW-DF2": {"on_each_member's_sign": {"agree": 9, "disagree": 0}, "on_each_pair's_order": {"agree": 28, "disagree": 2, "too_close_to_tell": 6}, "mean_difference": 16.3, "mean_absolute_difference_as_percent_of_the_mean_size": 8.4, "mean_absolute_difference_in_changes_between_members_as_percent_of_their_mean_size": 64.7}, "PBE0-D4 against rev-vdW-DF2": {"on_each_member's_sign": {"agree": 7, "disagree": 0}, "on_each_pair's_order": {"agree": 14, "disagree": 4, "too_close_to_tell": 3}, "mean_difference": -27.7, "mean_absolute_difference_as_percent_of_the_mean_size": 13.9, "mean_absolute_difference_in_changes_between_members_as_percent_of_their_mean_size": 105.2}}}]}